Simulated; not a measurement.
{"formula": "La4Ni2Al5", "space_group": "P2/m", "property": "electric field gradients and quadrupole couplings", "method": {"name": "r²SCAN", "program": "our DFT code", "known_error": "In our tests on 74 crystals, 83 quadrupole couplings of various elements lay typically 10% from the measured ones, and within 25% four times in five, though small ones can be far off."}, "notes": ["The gradients are for atoms at rest. Vzz is the tensor's principal value of largest size. A coupling is the size of eQVzz/h, for the isotope's tabulated quadrupole moment Q (Stone, IAEA, INDC(NDS)-0833, 2021). A site's number counts its element's sites in the structure's order.", "The gradient at Ni is less sure than the known error says. In our repeats of gradients over 0.3 × 10²¹ V/m² that passed our other checks, our DFT code's and VASP's sizes differed by over a quarter at 17 of 48 sites of Ni and 12 of 44 of Ir, against 4% of all others."], "caution": "Some of these results are doubtful; see the notes after them.", "values": {"sites": {"La1": {"Vzz_1e21_V_per_m2": 4.36, "asymmetry": 0.41, "isotope": "139La", "quadrupole_coupling_size_MHz": 21.7, "highest_NQR_line_MHz": 4.58}, "La2": {"Vzz_1e21_V_per_m2": 9.02, "asymmetry": 0.02, "isotope": "139La", "quadrupole_coupling_size_MHz": 44.9, "highest_NQR_line_MHz": 9.63}, "Ni": {"Vzz_1e21_V_per_m2": 7.08, "asymmetry": 0.5, "isotope": "61Ni", "quadrupole_coupling_size_MHz": 27.7, "highest_NQR_line_MHz": 14.4}, "Al1": {"Vzz_1e21_V_per_m2": 3.77, "asymmetry": 0.55, "Vzz_axis": "along b", "isotope": "27Al", "quadrupole_coupling_size_MHz": 13.4, "highest_NQR_line_MHz": 3.81}, "Al2": {"Vzz_1e21_V_per_m2": -2.53, "asymmetry": 0.84, "Vzz_axis": "along a", "isotope": "27Al", "quadrupole_coupling_size_MHz": 8.96, "highest_NQR_line_MHz": 2.43}, "Al3": {"Vzz_1e21_V_per_m2": 2.4, "asymmetry": 0.58, "Vzz_axis": "along b", "isotope": "27Al", "quadrupole_coupling_size_MHz": 8.52, "highest_NQR_line_MHz": 2.41}}}, "structure": {"cell": {"a": 7.263, "b": 3.809, "c": 9.458, "beta": 93.17}, "sites": [["La", "2m", 0.2582, 0, 0.5522], ["La", "2m", 0.3394, 0, 0.1316], ["Ni", "2n", 0.4306, 0.5, 0.3573], ["Al", "1b", 0, 0.5, 0], ["Al", "2n", 0.0611, 0.5, 0.2968], ["Al", "2n", 0.2881, 0.5, 0.8339]], "relaxed_in": "r²SCAN", "starting_structure": "a guess, made by putting other elements into a known structure and scaling its cell"}, "ground_state": {"method": "r²SCAN", "program": "our DFT code", "energy_above_hull_meV_per_atom": 237, "magnetic_order": "none"}, "notes_on_the_results": {"notes": ["By Löwdin's projections, Al1's p orbital along the axis of Vzz holds 0.59 electrons, and the two across it 0.76 each on average; Al2's p orbital along the axis of Vzz holds 0.83 electrons, and the two across it 0.67 each on average; Al3's p orbital along the axis of Vzz holds 0.64 electrons, and the two across it 0.76 each on average. These counts move charge from anions to cations, so they compare only between sites with like neighbours, and to about 0.03 electron. In our tests an imbalance of under 0.2 electron followed the gradient poorly.", "At La1, La2 and Ni, a coarser mesh of k-points may change the gradient by up to a quarter, or by 0.04 × 10²¹ V/m² where it is small.", "Where the asymmetry is near 1, Vzz's sign and axis say little.", "The remaining notes are on the crystal's structure and ground state.", "The crystal's relaxation moved far from the starting structure."]}, "run_times": {"this_property": ["Our DFT code, r²SCAN single point with electric field gradients, 2 runs (11 atoms): 13 s (360 k-points) and 22 s (720 k-points) on 16 vCPUs (AMD EPYC).", "Our DFT code, r²SCAN single point (11 atoms, 360 k-points): 22 s on 16 vCPUs (AMD EPYC).", "Together these used 15 vCPU-minutes."]}}